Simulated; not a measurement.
{"formula": "Eu6NpO12", "space_group": "R-3", "property": "refractive index and optical absorption", "method": {"name": "r²SCAN by independent particles, moved to HSE06's gap, without excitons, local fields, phonons or spin–orbit coupling", "program": "dft", "known_error": "We have no test on magnets, and in our tests on 54 other crystals with direct gaps over 1.2 eV, it missed the refractive index measured below the gap by 3% on average."}, "notes": ["Spin–orbit coupling, which is left out, splits a partly filled f shell, and may change the gap and this spectrum markedly.", "The onsets share the error of HSE06's gap. We have no test on such magnets, and in our tests on four magnetic dioxides of actinides HSE06 missed the measured gap by 0.3 eV on average.", "Coordinates of k are in the reciprocal axes of the conventional cell.", "The remaining notes are on the crystal's structure and ground state.", "r²SCAN puts Eu's filled 4f levels too high, which narrows the gap of a compound of divalent Eu or closes it, and its volume can be 5% too small. It also binds trivalent Eu too weakly, by about 0.6 eV for each Eu atom beyond its usual error, in our test against measurement.", "A partly filled 5f shell has several states in r²SCAN, and a calculation can end in one that is up to 0.1 eV per atom above the lowest, with another gap and another ranking of the magnetic orders.", "The ground state's moments on neptunium are the spins alone, without the orbital moments that spin–orbit coupling brings. The real moments on neptunium, and their order, may be quite different, or they may vanish.", "r²SCAN puts the filled 5f levels of neptunium too high and the empty ones too low, so the real gap may be much wider than r²SCAN's, as it was by 1.5 to 2 eV in our tests of three dioxides.", "r²SCAN can choose the wrong magnetic order, or give one to a crystal that really has none."], "caution": "Some of these results are doubtful; see the notes after them.", "values": {"refractive_index_at_long_wavelengths": 2.11, "electronic_permittivity": 4.45, "refractive_index_at_589_nm": 2.2, "refractive_index_at_589_nm_by_polarisation": {"across c": 2.23, "along c": 2.14}, "birefringence_at_long_wavelengths": 0.086, "birefringence_at_589_nm": 0.088, "abbe_number": 14, "onset_of_direct_absorption_at_1_per_μm_eV": 3.27, "onset_above_band_gap_eV": 0.05, "onset_of_direct_absorption_at_10_per_μm_eV": 3.28, "direct_absorption_at_589_nm_per_μm": 0, "efficiency_of_an_ideal_solar_cell_0.5_μm_thick_by_direct_absorption_percent": 2.4}, "structure": {"cell": {"a": 10.058, "c": 9.621}, "sites": [["Eu", "18f", 0.0437, 0.2544, 0.6475], ["Np", "3a", 0, 0, 0], ["O", "18f", 0.0319, 0.2242, 0.4003], ["O", "18f", 0.0421, 0.1945, 0.8906]], "relaxed_in": "r²SCAN", "starting_structure": "a guess, made by putting other elements into another crystal's structure, and relaxing or resizing it with learned potentials"}, "ground_state": {"method": "r²SCAN", "program": "dft", "energy_above_hull_meV_per_atom": 0, "magnetic_order": "ferromagnetic", "kind_of_order_is_decided_in_this_method": false}, "notes_on_the_results": {"notes": ["Every transition is moved up by 2.91 eV, which makes the least direct gap 3.27 eV, as in HSE06. The band gap in HSE06 is 3.22 eV, and without phonons nothing is absorbed between the two.", "The transition across r²SCAN's least direct gap, at a point near k = (0.13, 0.61, 0.35), is forbidden or nearly so: its Kane energy 2|p|²/m is under 0.01 eV. No transition at that point up to 3.0 eV higher has a mean Kane energy of 1 eV. But absorption is strong just above that gap, so the transition across the least direct gap doesn't describe the edge.", "Up to 10 eV, the mean ε₂, smoothed by 0.1 eV, has peaks of 3.2 at 3.8 eV and 2.5 at 6.8 eV.", "The shift exceeds the gap that it corrects, so the strength of the absorption near the edge is uncertain. Where that absorption is strong, the index is uncertain too, even at long wavelengths. In a magnet one shift for all transitions is crude, and those within an ion's own shell, which colour many such crystals, are missing. With Np, spin–orbit coupling could lower the edge by anything from almost nothing to about 1.2 eV, and no value from this spectrum is corrected for that. If p, d or f levels of Np form a band edge, spin–orbit coupling mixes them, which can brighten a weak or forbidden transition, though not one that parity forbids. r²SCAN misplaces the f levels of Eu and Np, so the transitions from or to them are unreliable.", "The remaining notes are on the crystal's structure and ground state.", "Its Eu has a moment of about 6 μB, which marks it as trivalent, or nearly so. The real trivalent ion has no moment in its ground state, since its orbital moment, which is left out here, cancels its spin. r²SCAN also puts its one empty majority-spin 4f level at or just above the Fermi level, which closes any real gap or makes it far too narrow.", "The magnetic order is undecided, since the lowest states are too close to rank with confidence."]}, "run_times": {"this_property": ["HSE06 single point with band energies, 2 runs (19 atoms, 28 k-points, bands at 4 k-points, spin-polarised): 3.9 to 4.0 min each on 16 vCPUs (AMD EPYC).", "PBEsol+U single point, 2 runs (19 atoms, 3×3×3 k-mesh, spin-polarised): 38 to 47 s each on 4 vCPUs (AMD EPYC).", "PBEsol+U search for the lowest filling of the orbitals (19 atoms, 3×3×3 k-mesh, spin-polarised, light settings): 10 min on 4 vCPUs (AMD EPYC).", "r²SCAN single point with independent-particle optics, 2 runs (19 atoms, 160 k-points, spin-polarised): 3.2 min (1 k-point for the optics, 107 empty bands) and 11 min (144 empty bands, k·p interpolation between the k-points) on 16 vCPUs (Intel Xeon).", "Together these used 6.6 vCPU-hours."]}}